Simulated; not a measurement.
{"formula": "Pb2US4I", "space_group": "C2/m", "property": "band gap", "method": {"name": "HSE06, without phonons or spin–orbit coupling", "program": "dft", "known_error": "We have no test on such magnets, and in our tests on four magnetic dioxides of actinides HSE06 missed the measured gap by 0.3 eV on average."}, "notes": ["Whether the gap is direct is judged in the zone of the magnetic cell, which is twice as large as the crystal's primitive cell and folds its bands.", "Spin–orbit coupling, which is left out, splits a partly filled f shell, and may change this gap markedly.", "The remaining notes are on the crystal's structure and ground state.", "A partly filled 5f shell has several states in r²SCAN, and a calculation can end in one that is up to 0.1 eV per atom above the lowest, with another gap and another ranking of the magnetic orders.", "The ground state's moments on uranium are the spins alone, without the orbital moments that spin–orbit coupling brings. The real moments on uranium, and their order, may be quite different, or they may vanish.", "r²SCAN puts the filled 5f levels of uranium too high and the empty ones too low, so the real gap may be much wider than r²SCAN's.", "r²SCAN+rVV10 can choose the wrong magnetic order, or give one to a crystal that really has none."], "values": {"band_gap_eV": 1.59, "gap_type": "direct", "least_direct_gap_eV": 1.59, "band_gap_with_spin_orbit_eV": null}, "structure": {"cell": {"a": 12.892, "b": 4.093, "c": 9.505, "beta": 116.13}, "sites": [["Pb", "4i", 0.2085, 0, 0.7317], ["U", "2a", 0, 0, 0], ["S", "4i", 0.1495, 0, 0.2881], ["S", "4i", 0.3876, 0, 0.0524], ["I", "2d", 0, 0.5, 0.5]], "relaxed_in": "r²SCAN+rVV10", "starting_structure": "a calculated one from the Alexandria database"}, "ground_state": {"method": "r²SCAN+rVV10", "program": "dft", "energy_above_hull_meV_per_atom": 40, "band_gap_eV": 0.83, "band_gap_with_spin_orbit_eV": 0.6, "magnetic_order": "antiferromagnetic"}, "notes_on_the_results": {"notes": ["HSE06 with spin–orbit coupling isn't set up here for magnets. The change that the coupling makes in r²SCAN+rVV10 would leave a gap of 1.36 eV, but what it does to this partly filled shell there needn't hold in HSE06."]}, "run_times": {"this_property": ["HSE06 single point with band energies, 2 runs (16 atoms, 18 k-points, bands at 7 k-points, spin-polarised): 9.7 to 10 min each on 16 vCPUs (AMD EPYC).", "PBEsol+U single point, 2 runs (16 atoms, 8 k-points, spin-polarised): 10 s to 1.7 min each on 4 vCPUs (AMD EPYC).", "PBEsol+U search for the lowest filling of the orbitals (16 atoms, 8 k-points, spin-polarised, light settings): 2.1 min on 4 vCPUs (AMD EPYC).", "Together these used 5.5 vCPU-hours."]}}